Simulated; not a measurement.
{"formula": "RhRuTe4", "space_group": "P2_1/c", "property": "Mössbauer parameters", "of": {"nucleus": "99Ru"}, "method": {"name": "r²SCAN", "program": "dft", "known_error": "In our tests its isomer shifts missed 11 measured ones by 0.06 mm/s on average, of a range of 1.9."}, "notes": ["The parameters are for atoms at rest. Velocities are for the γ ray of 89.4 keV. The coupling is eQVzz, for the excited level's tabulated quadrupole moment Q of +231 mb (Stone, IAEA, INDC(NDS)-0833, 2021).", "The isomer shift is against Ru metal, from the density at the nucleus by a straight line that is fitted to the measured shifts of 11 sites. Four of those are complex ions, which we calculated in salts of our own choice. We haven't compared this nucleus's calculated couplings with measured ones.", "Spin–orbit coupling is left out, which can move the gradients at and beside Te. In our tests it moved some heavy elements' by next to nothing, and Bi's in Bi₂Se₃ by over half."], "values": {"sites": {"Ru": {"isomer_shift_mm_per_s": -0.6, "quadrupole_coupling_mm_per_s": -0.39, "Vzz_1e21_V_per_m2": -5.06, "asymmetry": 0.23, "Vzz_axis": "at 54° to its shortest bond (to Te)"}}}, "structure": {"cell": {"a": 6.459, "b": 6.474, "c": 6.472, "beta": 90.07}, "sites": [["Rh", "2a", 0, 0, 0], ["Ru", "2d", 0.5, 0, 0.5], ["Te", "4e", 0.1325, 0.1288, 0.6278], ["Te", "4e", 0.3737, 0.6306, 0.6309]], "relaxed_in": "r²SCAN", "starting_structure": "a calculated one from the Alexandria database"}, "ground_state": {"method": "r²SCAN", "program": "dft", "energy_above_hull_meV_per_atom": 33, "magnetic_order": "none"}, "notes_on_the_results": {"notes": ["By Löwdin's projections, Ru's d orbitals hold 7.58 electrons, and dxy + dx²−y² − (dxz + dyz)/2 − dz² is −0.18, with z along the axis of Vzz. These counts move charge from anions to cations, so they compare only between sites with like neighbours, and to about 0.03 electron. A positive imbalance makes Vzz more positive, but uneven p orbitals, which aren't counted, often outweigh it."]}, "run_times": {"this_property": ["r²SCAN single point with electric field gradients, 2 runs (12 atoms): 15 s (320 k-points) and 25 s (686 k-points) on 16 vCPUs (AMD EPYC).", "r²SCAN single point (12 atoms, 320 k-points): 22 s on 16 vCPUs (AMD EPYC).", "Together these used 17 vCPU-minutes."]}}